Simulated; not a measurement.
{"what": "The passage of one Ne atom from the gas through graphene with a divacancy.", "series": ["Gases through graphene with a divacancy (the gas changes)", "Ne through openings in graphene (the opening changes)", "Ne through sheets with a divacancy (the sheet changes)"], "method": "Plane-wave PAW DFT in VASP 6.6.1, with Gaussian smearing of 0.05 eV, and a correction of the energy for the cell's dipole. Structures, and every value that names no other method, are from r²SCAN+rVV10 on a shifted 2×2 k-mesh, at its own lattice constant. Structures, paths and vibrations are on quicker settings (450 eV, coarser grids and softer datasets), and the values under energies are single points at 500 eV. At each minimum and top the next lower total moment was tried too. So was the next higher, if the free guest and the empty sheet have that much, if moments were opposed, or if the gap for turning a spin was under 1.2 eV. Where a low-lying state had two or more unpaired electrons on separate atoms, one start with those opposed was tried as well. The values of HSE06+D3(BJ), rev-vdW-DF2, RPBE+D3(0) are single points at those structures, from r²SCAN+rVV10's lowest spin state and any of another total within 0.4 eV, and not their own minima or saddles. D3 is added by the library dftd3, with no three-body term. Each value under energies includes the change that r²SCAN+rVV10 gave on a shifted 4×4 k-mesh. The periodic cell is neutral, with one guest, and the sheet free-standing, with no substrate or field. Spin is collinear, with no spin–orbit coupling. Energies are static, with no zero-point or thermal terms, except where they say so.", "search": "The learned potential PET-MAD-S 1.6 proposed the structures. It relaxed the gas from 36 random places and turns within the sheet, each at a fixed height and within 2.1 Å of the defect's middle, and from ten above it. From 1 of the lowest of those in which the gas and the sheet stayed whole, it pulled the gas out to both sides, which gave 1 whole way through. r²SCAN+rVV10 followed the lowest from end to end, by our own optimiser: each image was relaxed across the path, with a spring to its proposed place, and the saddles of any highest humps were then converged with no spring. A saddle's order was tested only in the gas's own vibrations. Minima were relaxed in r²SCAN+rVV10 with every atom free and the cell fixed. No way was tried on which the gas comes out in pieces or changes atoms with the sheet, and reactions weren't searched for, so a lower route or minimum may exist.", "lab_check": "This kind missed four of its five marks against measurements, in r²SCAN+rVV10, one of them only for want of two rates. The barriers out of bilayer silica's cage for Ar, Kr and Xe are 1% under, 11% over and 22% over those that we infer from release temperatures on Ru (Zhong et al., Adv. Funct. Mater. 29, 1806583), so their rise from Ar to Xe is 57% too steep. Ten wells on graphene are 19% deeper in all than values scaled from graphite's, and neon's twice as deep. Three wells' heights are within 4%. Of twelve measured limits on rates through perfect sheets, ten are met, and for two we have no rate. We found no measured barrier for a known vacancy, boundary or hole, so those are unchecked.", "known_errors": "The search can miss a lower path or minimum. Eight random cases were searched again, harder and from another seed: seven gave the same within 2 meV, and one a top 16% higher. In cells 1.8 times as large, three cases on graphene and h-BN had tops and wells within 7%. The other functionals are at the main one's lattice constant, so part of their spread is strain. In graphene and h-BN, RPBE gains about 0.8 eV for each Å by which the sheet's bonds lengthen in all, which can be most of a low barrier, and rev-vdW-DF2 a third of that. On the chalcogenides that turns the relaxations' noise into up to 0.01 eV, or all of helium's well. ", "definitions": "Energies count from the free, relaxed gas and the empty sheet, unless they say otherwise. The path runs from above the sheet to below it. A height is that of the gas's centre of mass over the sheet's middle plane, as that lies about the opening. A well is a minimum in which the gas is whole, and none of its atoms lies within 1.2 times their covalent radii's sum of one of the sheet's. A minimum that fails that test counts as bonded, but for a noble gas's. The energy that is simply called the well's is that of the lowest before the path's first hump, or where the faces are alike, of any deeper one after its last, whose mirror image would come first. One within the opening is any between the first and last humps, and can lie outside the sheet. The contacts are the shortest, and the tightest for the atoms' covalent radii, and needn't be whole shells. An element's widening is the mean move, away from the gas and within the sheet's plane, of its atom that is nearest to the gas and any up to 0.3 Å further.", "empty_sheet": {"cell": "C70", "lattice_constant_A": 2.456, "faces_are_alike": true, "widest_straight_channel_radius_to_the_nuclei_A": 1.77, "buckling_A": 0.0, "cell_moment_muB": 0, "about": "It was relaxed from the lowest form that an earlier search, in our DFT code, had found from starts near the plain cut. One whose atoms have hopped to other sites could be lower.", "largest_move_as_the_opening_relaxed_A": 0.34}, "free_gas": {"moment_muB": 0}, "energies": {"top_over_the_free_gas_eV": {"r²SCAN+rVV10": 5.75, "HSE06+D3(BJ)": 6.06, "rev-vdW-DF2": 5.84, "RPBE+D3(0)": 6.33}, "well_over_the_free_gas_eV": {"r²SCAN+rVV10": -0.065, "HSE06+D3(BJ)": -0.031, "rev-vdW-DF2": -0.039, "RPBE+D3(0)": -0.032}, "top_over_the_well_eV": {"r²SCAN+rVV10": 5.81, "HSE06+D3(BJ)": 6.09, "rev-vdW-DF2": 5.88, "RPBE+D3(0)": 6.36}}, "agreement": {"top_over_the_free_gas": "The 4 functionals span 0.58 eV (10% of r²SCAN+rVV10's value), and agree on the sign.", "well_over_the_free_gas": "The 4 functionals span 0.034 eV (52% of r²SCAN+rVV10's value), and agree on the sign."}, "the_gas's_vibrations_per_cm": {"about": "Harmonic, with the sheet held still, and negative where imaginary. Those under about 100 are within the noise.", "at_the_top": [407, 635], "along_the_path": -323}, "what_zero_point_energy_would_add_to_the_top_eV": 0.065, "rates": {"about": "Passages a second through one opening, from the gas at 1 bar, by harmonic transition-state theory with no tunnelling: the prefactor times exp(−top/kT). The prefactor has the ideal gas's free energy, and its vibrations and zero-point energy, free and at the top, with the sheet held still and soft or imaginary modes taken as at least 50 cm⁻¹. It counts one saddle, however many alike there are, and assumes that the opening is empty, so it's rough, by a factor of ten or more. A method whose rate would exceed that at which the gas arrives at the channel is left out.", "at_25_C": {"the_gas's_entropy_J_per_mol_K": 146, "log10_of_arrivals_per_s": 8.5, "log10_of_the_prefactor_per_s": 5.2, "log10_of_the_rate_per_s": {"r²SCAN+rVV10": -92.0, "HSE06+D3(BJ)": -97.2, "rev-vdW-DF2": -93.5, "RPBE+D3(0)": -101.8}, "spread_in_decades": 9.8}, "at_400_C": {"the_gas's_entropy_J_per_mol_K": 163, "log10_of_arrivals_per_s": 8.3, "log10_of_the_prefactor_per_s": 5.6, "log10_of_the_rate_per_s": {"r²SCAN+rVV10": -37.5, "HSE06+D3(BJ)": -39.8, "rev-vdW-DF2": -38.1, "RPBE+D3(0)": -41.8}, "spread_in_decades": 4.3}}, "well_before_the_top": {"height_A": 2.77, "from_the_axis_A": 0.03, "closest_contacts_A": ["Ne to C 3.27", "Ne to C 3.28", "Ne to C 3.31", "Ne to C 3.31", "Ne to C 3.56", "Ne to C 3.56"], "bader_charge_e": -0.01, "largest_move_of_a_sheet_atom_A": 0.0, "cell_moment_muB": 0}, "top_of_the_path": {"height_A": 0.0, "from_the_axis_A": 0.0, "closest_contacts_A": ["Ne to C 1.99", "Ne to C 1.99", "Ne to C 1.99", "Ne to C 1.99", "Ne to C 2.37", "Ne to C 2.37"], "bader_charge_e": -0.06, "widening_A": {"C": 0.19}, "largest_move_of_a_sheet_atom_A": 0.4, "cell_moment_muB": 0, "energy_of_deforming_the_sheet_alone_eV": 1.54}, "path": {"about": "In r²SCAN+rVV10 on the quicker settings and the coarser mesh, with the smearing's entropy. Here energies count from the first image, in which the gas is already near the sheet, at about -0.05 eV from the free gas. The images include the saddles that were climbed. The others are only roughly relaxed, on springs, and can lie a few per cent over those. Of two humps that mirror each other only one was climbed.", "images_height_A": [3.0, 2.49, 1.99, 1.49, 1.0, 0.49, 0.0, -0.5, -1.0, -1.5, -2.0, -2.49, -3.0], "images_eV": [0.0, 0.0, 0.18, 0.92, 2.58, 4.77, 5.81, 4.72, 2.57, 0.91, 0.18, 0.01, 0.0], "saddles": [{"height_A": 0.0, "eV": 5.81}]}, "structures": {"about": "Cartesian positions in Å, from r²SCAN+rVV10, of the guest and then of 24 of the sheet's atoms about its way.", "cell": [[14.737, 0.0, 0.0], [-7.368, 12.762, 0.0], [0.0, 0.0, 14.0]], "empty": ["C -1.94 2.46 0.00", "C -0.87 1.54 0.00", "C -1.89 3.87 0.00", "C 1.89 -3.87 0.00", "C 0.87 -1.54 0.00", "C 1.94 -2.46 0.00", "C 1.77 0.02 0.00", "C 3.10 -0.45 0.00", "C 0.43 2.20 0.00", "C 1.69 1.47 0.00", "C -0.64 4.52 0.00", "C 0.53 3.72 0.00", "C 3.20 -1.85 0.00", "C 4.29 0.30 0.00", "C 2.95 2.32 0.00", "C -4.29 -0.30 0.00", "C -2.95 -2.32 0.00", "C -3.10 0.45 0.00", "C -1.77 -0.02 0.00", "C -3.20 1.85 0.00", "C -0.53 -3.72 0.00", "C 0.64 -4.52 0.00", "C -1.69 -1.47 0.00", "C -0.43 -2.20 0.00"], "well_before_the_top": ["Ne -0.03 0.02 2.77", "C -1.94 2.46 0.00", "C -0.87 1.54 0.00", "C -1.89 3.87 0.00", "C 1.89 -3.87 0.00", "C 0.87 -1.54 0.00", "C 1.94 -2.46 0.00", "C 1.77 0.02 0.00", "C 3.10 -0.45 0.00", "C 0.43 2.20 0.00", "C 1.69 1.47 0.00", "C -0.64 4.52 0.00", "C 0.53 3.72 0.00", "C 3.20 -1.85 0.00", "C 4.29 0.30 0.00", "C 2.95 2.32 0.00", "C -4.29 -0.30 0.00", "C -2.95 -2.32 0.00", "C -3.10 0.45 0.00", "C -1.77 -0.02 0.00", "C -3.20 1.85 0.00", "C -0.53 -3.72 0.00", "C 0.64 -4.52 0.00", "C -1.69 -1.47 0.00", "C -0.43 -2.20 0.00"], "top_of_the_path": ["Ne 0.00 0.00 0.00", "C -1.96 2.53 -0.38", "C -0.83 1.77 -0.32", "C -1.90 3.93 -0.28", "C 1.90 -3.93 0.28", "C 0.83 -1.77 0.32", "C 1.96 -2.53 0.38", "C 1.95 0.16 0.32", "C 3.17 -0.44 0.38", "C 0.48 2.31 -0.12", "C 1.76 1.57 0.11", "C -0.64 4.56 -0.19", "C 0.56 3.79 -0.13", "C 3.21 -1.85 0.40", "C 4.35 0.32 0.28", "C 3.00 2.38 0.12", "C -4.35 -0.32 -0.28", "C -3.00 -2.38 -0.13", "C -3.17 0.44 -0.38", "C -1.95 -0.16 -0.32", "C -3.21 1.85 -0.40", "C -0.56 -3.79 0.12", "C 0.64 -4.56 0.19", "C -1.76 -1.57 -0.12", "C -0.48 -2.31 0.11"]}, "run_times": ["r²SCAN+rVV10 relaxations of the perfect sheet's unit in VASP, at eight lattice constants (2 atoms): 292 s on 8 vCPUs (AMD EPYC).", "r²SCAN+rVV10 relaxation in VASP, with any trials of other spin states, 5 runs (70 to 71 atoms): 962 to 1,254 s each on 16 vCPUs (AMD EPYC, Intel Xeon).", "a search for resting places and paths, by the learned potential PET-MAD-S 1.6 (71 atoms): 252 s on 8 vCPUs (AMD EPYC).", "r²SCAN+rVV10 relaxation of one image across its path, in VASP, 13 runs (71 atoms): 344 to 1,110 s each on 16 vCPUs (AMD EPYC, Intel Xeon).", "r²SCAN+rVV10 search for a saddle in VASP, with the guest's vibrations and any trials of other spin states there (71 atoms): 3,654 s on 16 vCPUs (Intel Xeon).", "single points in VASP, with any trials of other spin states, by r²SCAN+rVV10, rev-vdW-DF2, RPBE+D3(0), 3 runs (70 to 71 atoms): 2,053 to 4,174 s each on 16 vCPUs (AMD EPYC).", "single points in VASP, with any trials of other spin states, by r²SCAN+rVV10, HSE06+D3(BJ), 3 runs (70 to 71 atoms): 1,492 to 2,774 s each on 32 vCPUs (AMD EPYC).", "single points in VASP, with any trials of other spin states, by r²SCAN+rVV10 (70 atoms): 842 s on 16 vCPUs (AMD EPYC).", "single points in VASP, with any trials of other spin states, by r²SCAN+rVV10, rev-vdW-DF2, RPBE+D3(0) (1 atoms): 257 s on 8 vCPUs (AMD EPYC).", "single points in VASP, with any trials of other spin states, by r²SCAN+rVV10, HSE06+D3(BJ) (1 atoms): 100 s on 8 vCPUs (AMD EPYC).", "single points in VASP, with any trials of other spin states, by r²SCAN+rVV10 (1 atoms): 58 s on 8 vCPUs (AMD EPYC)."]}